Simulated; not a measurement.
{"what": "The least recoil energy that knocks HfBr₃ off a surface, as in sputtering and in the ion step of plasma atomic layer etching", "surface": "amorphous HfO₂ with 6.7 OH per nm², then modified (OH replaced by Br: 8 in the cell, or 6.7 per nm²)", "kick": "It's given to the group HfBr₃, led by its Hf, with ligands that it shared with its neighbours, along the outward normal. All its atoms get the same velocity, whereas a real collision usually hits one. Of a recoil of the Hf alone, only 43% would be the motion of the group as a whole, so its threshold could be quite different.", "series": "Other records change the material, its ending, the modifier, its coverage, the kicked atoms or the angle.", "method": "Born–Oppenheimer molecular dynamics in plane-wave PAW DFT, with r²SCAN in VASP, a cutoff of 400 eV and no dipole correction. It has Γ alone, Gaussian smearing of 0.08 eV, whose free energy it follows, and the PAW files Br, H, Hf_pv and O.", "search": "The kicked atoms are given one common velocity, and the rest start still, at 0 K. Velocity Verlet moves them on VASP's forces, with no thermostat and a time step that keeps each move under about 0.1 Å. As bonds stretch, the electrons are solved again from spin-polarised starts, and a lower state is taken. A trial near the threshold then goes back to about where that state became the lower. The energy that it still gains is added to the outward motion of the kicked atoms and their ligands. A trial ends once the leading atom has turned back, or has come clear, with whatever it carries, by 2.5 Å more than the covalent radii's sum and at least 4 Å, or by 0.8 Å less once it's over the whole slab and pulled by under 0.2 eV/Å. One that does neither in 1.6 ps or 700 steps, or that nears the slab's next image, counts as not leaving. One that is clear counts as leaving if it has energy to spare. That is its kinetic energy along the normal, less the binding that remains and the numerical drift of the total energy, of which a hot molecule, or one with atoms that weren't kicked, is charged only its rise's share. The binding comes from the slab and the fragment calculated apart, each neutral and as it stands. Kicks are tried until one that takes it off and one that doesn't lie within 6%. That assumes that a stronger kick never does less, which can fail where the atom runs into others or can take them with it. Where that seemed likely, a weaker kick was tried too.", "limits": "This is one site and one direction, and counts only the first flight. What leaves is taken to be neutral, and the electrons stay in their lowest state that was found. Their total spin is free to change, which a real flight may be too quick for, and would then cost more. There are no vibrations, which would spread the threshold, and no spin–orbit coupling, which would lower it for a heavy open-shell atom. It isn't the ion energy at which sputtering begins, since an ion passes on only part of its energy, and that has to be turned outwards.", "check_against_measurements": "Three thresholds in r²SCAN were checked against electron-beam damage. A threshold's largest part is the energy to free an atom, which was checked by 24 elements' cohesive energies, without zero-point or spin–orbit terms. In r²SCAN those are a mean of 0.36 eV (6%) off, and the differences between elements 0.51 eV (25%), of which 94% have the right sign. The three thresholds meet the marks that were set beforehand, and those differences miss theirs, of 20%. Neither check has a surface of this sort, so it's unchecked.", "slab": "Hf₂₈Br₈H₆O₅₅, over 119 Å². The slab was cut from a glass that the learned potential PET-MAD-S 1.6 quenched from the melt, and that r²SCAN+rVV10 relaxed to zero stress. Its lower part is held, and carries three split water molecules. That potential placed the water, and annealed the slab, and r²SCAN+rVV10 then chose among several forms. Of the surface before its modification: This is one patch of 1.2 nm² of one glass, whose sites differ from each other and from other patches'. The modified layer is the lowest, in r²SCAN+rVV10 in our DFT code, of those that learned potentials proposed after 9,714 trial structures. A plasma leaves a layer that is less ordered, and often thicker. Its lattice is r²SCAN+rVV10's, from our DFT code. Its free atoms were relaxed in r²SCAN in VASP, to a largest force of 0.03 eV/Å.", "threshold_in_r²SCAN": {"eV": 10.4, "between_eV": [10.03, 10.58], "found": "where the spare energy vanishes, by interpolation", "the_Hf_leaves_just_above_it_as": "HfBr₃O"}, "doubts": ["Some of these results are doubtful; see the notes after them."], "the_kicked_atoms": {"about": "In r²SCAN, before the kick. Bonds are judged by distance, up to 1.25 times the covalent radii's sum, but none is counted between a compound's cations, and only one for an H on a non-metal. Bader's charges scatter by about 0.1 e between like atoms.", "kicked_mass_Da": 418.2, "depth_of_the_Hf_under_the_highest_atom_Å": 2.07, "bonds_to_the_rest_Å": {"Hf–O": [1.94, 2.18], "Br–Hf": [2.75]}, "bonds_within_the_group_Å": {"Hf–Br": [2.47, 2.5, 2.65]}, "Bader_charges_e": {"the_kicked_Hf": 2.33, "the_whole_group": 0.6, "mean_of_the_atoms_that_hold_it": {"Hf": 2.49, "O": -1.31}}, "the_slab's_gap_on_these_k_points_eV": 3.97}, "frozen_removal_energy": {"about": "The energy to take the kicked atoms far away with every atom frozen, theirs and the slab's, as single points on the r²SCAN structure. The slab and the free atoms are each neutral, and each the lowest that a few starting spins led to. The other methods start from r²SCAN's electronic states, and only rVV10 has long-range dispersion. Nothing relaxes, so it's more than a desorption energy.", "eV": {"r²SCAN": 8.41, "r²SCAN+rVV10": 8.96, "PBEsol": 8.52, "RPBE": 6.94, "HSE06": 8.1}, "the_methods": "agree that it costs energy", "spread_eV": 2.03, "spread_%_of_r²SCAN's": 24.1, "moments_in_r²SCAN_μB": {"free HfBr₃": 1, "the slab that is left": 1.0}}, "trials_in_r²SCAN": [{"kick_eV": 10.03, "outcome": "HfBr₃O comes clear, but would fall back", "after_fs": 362, "steps_calculated": 122, "highest_rise_of_the_group's_centre_Å": 4.52, "kinetic_energy_along_the_normal_eV": 1.72, "binding_that_remains_eV": 2.1, "spare_eV": -0.51, "drift_of_the_total_energy_%_of_the_kick": 3.2}, {"kick_eV": 10.58, "outcome": "HfBr₃O leaves", "after_fs": 314, "steps_calculated": 106, "highest_rise_of_the_group's_centre_Å": 4.36, "kinetic_energy_along_the_normal_eV": 2.38, "binding_that_remains_eV": 1.98, "spare_eV": 0.27, "drift_of_the_total_energy_%_of_the_kick": 2.6}, {"kick_eV": 11.16, "outcome": "HfBr₃O leaves", "after_fs": 284, "steps_calculated": 96, "highest_rise_of_the_group's_centre_Å": 4.26, "kinetic_energy_along_the_normal_eV": 3.03, "binding_that_remains_eV": 2.08, "spare_eV": 0.81, "drift_of_the_total_energy_%_of_the_kick": 2.5}, {"kick_eV": 12.08, "outcome": "HfBr₃O leaves", "after_fs": 274, "steps_calculated": 93, "highest_rise_of_the_group's_centre_Å": 4.46, "kinetic_energy_along_the_normal_eV": 3.92, "binding_that_remains_eV": 2.05, "spare_eV": 1.72, "drift_of_the_total_energy_%_of_the_kick": 2.4}], "the_slowest_flight_that_left": {"about": "In r²SCAN, after the kick of 10.58 eV. The rise, the kinetic energy and the pull are along the normal, for the centre of mass of the kicked atoms with any ligands that hung on them, less any that have broken away. Their moment is that within the PAW spheres, which hold only part of it.", "columns": ["fs", "rise_Å", "kinetic_energy_eV", "the_cell's_potential_energy_eV", "pull_back_eV_per_Å", "moment_μB"], "rows": [[26.04, 0.56, 8.8, 1.39, 4.44, 0.0], [50.04, 1.01, 7.08, 2.63, 2.5, 0.0], [80.04, 1.53, 5.8, 3.91, 3.62, 0.0], [113.04, 2.03, 4.26, 4.98, 0.25, 0.0], [149.04, 2.52, 3.41, 5.67, 3.29, 0.0], [191.04, 3.02, 2.84, 6.57, 2.59, 0.0], [236.04, 3.53, 2.5, 6.83, 1.81, 0.0], [281.03, 4.01, 2.23, 6.59, -0.08, 0.0]], "hardest_pull_eV_per_Å": 4.44, "at_a_rise_of_Å": 0.56, "as_HfBr₃O_comes_clear": {"angle_from_the_normal_deg": 14, "kinetic_energy_of_its_sideways_motion_eV": 0.15, "kinetic_energy_of_its_rotation_and_vibration_eV": 0.28, "kinetic_energy_of_the_slab_eV": 1.44, "largest_move_of_an_atom_of_the_slab_Å": 0.81}}, "tests_of_the_method": {"The frozen removal energy in r²SCAN on a shifted 2×2 mesh": {"eV": 8.41, "difference_eV": 0.0, "difference_%": 0.0}}, "structure": {"about": "In Å, with atoms counted from 0.", "cell": [[11.045, 0.0, 0.0], [-0.301, 10.819, 0.0], [0.0, 0.0, 27.9]], "symbols": ["O", "O", "O", "Hf", "Hf", "O", "O", "O", "Hf", "O", "Hf", "Hf", "O", "O", "O", "O", "O", "Hf", "O", "Hf", "Hf", "O", "O", "O", "O", "O", "O", "Hf", "O", "O", "Hf", "O", "Hf", "Hf", "O", "Hf", "O", "O", "O", "Hf", "O", "H", "H", "O", "H", "H", "O", "H", "H", "O", "Hf", "O", "O", "O", "O", "O", "Hf", "Hf", "O", "O", "Hf", "O", "O", "Hf", "O", "O", "O", "O", "Hf", "O", "Hf", "O", "Hf", "O", "O", "O", "O", "Hf", "Hf", "Hf", "Hf", "O", "O", "O", "Hf", "O", "O", "Hf", "O", "Br", "Br", "Br", "Br", "Br", "Br", "Br", "Br"], "positions": [[4.261, 1.958, 4.916], [9.528, 8.735, 4.066], [10.165, 4.413, 4.75], [1.026, 4.792, 4.981], [-0.088, 9.996, 4.558], [4.146, 7.474, 2.655], [6.901, 8.256, 4.61], [1.971, 3.436, 3.627], [3.057, 7.979, 4.209], [5.046, 4.194, 6.951], [2.333, 1.742, 4.914], [5.618, 2.347, 6.356], [9.872, 0.572, 5.287], [7.57, 2.533, 5.751], [1.544, 9.102, 3.87], [0.983, 5.385, 6.872], [2.018, 6.307, 4.3], [8.725, 8.243, 5.782], [9.403, 6.454, 6.39], [8.717, 4.309, 6.109], [5.617, 9.168, 6.042], [10.53, 9.066, 6.431], [4.279, 2.08, 8.061], [5.564, 0.263, 6.567], [1.72, 0.124, 5.932], [3.958, 7.954, 6.117], [6.887, 7.56, 6.973], [8.797, 1.012, 6.78], [7.66, 9.826, 6.836], [9.74, 2.813, 7.216], [-0.152, 6.857, 7.828], [7.726, 4.499, 7.956], [0.732, 10.249, 7.7], [0.517, 3.438, 7.92], [1.548, 3.061, 6.13], [6.206, 5.764, 7.69], [1.466, 8.172, 7.661], [6.846, 1.814, 8.203], [5.192, 9.052, 8.168], [3.387, 7.977, 8.179], [6.962, 5.309, 5.578], [6.879, 6.044, 4.958], [6.892, 8.544, 3.691], [1.034, 0.885, 3.479], [0.503, 1.544, 3.021], [2.618, 3.776, 3.006], [4.565, 9.685, 4.312], [4.377, 10.627, 4.22], [3.936, 6.808, 2.0], [4.167, 6.146, 8.344], [4.039, 3.935, 8.79], [9.374, 8.112, 8.782], [9.931, 0.186, 8.248], [10.362, 5.111, 8.719], [5.785, 4.319, 9.573], [2.788, 10.221, 8.51], [5.212, 0.324, 8.603], [7.341, 8.675, 8.766], [0.974, 1.464, 8.311], [3.781, 2.857, 10.735], [7.412, 3.217, 9.602], [-0.029, 3.126, 10.043], [0.418, 7.023, 10.015], [1.784, 9.684, 13.827], [6.758, 6.856, 9.437], [0.395, 9.885, 9.703], [4.43, 0.222, 10.482], [6.671, 10.437, 9.588], [10.707, 1.068, 9.939], [8.294, 4.766, 10.749], [10.348, 5.092, 10.723], [8.783, 1.777, 10.257], [2.247, 10.175, 10.61], [2.093, 4.003, 9.185], [6.445, 1.94, 11.152], [7.908, 8.626, 10.881], [2.939, 8.216, 10.205], [10.064, 8.599, 10.685], [7.541, 6.593, 11.313], [7.86, 0.272, 11.192], [4.656, 1.516, 11.927], [1.507, 1.17, 10.992], [9.513, 10.519, 11.271], [1.234, 5.124, 11.525], [1.817, 3.178, 11.129], [9.531, 6.81, 11.589], [1.034, 8.828, 11.973], [1.938, 7.003, 11.448], [2.93, 10.628, 12.583], [3.073, 2.826, 13.662], [-0.625, 3.322, 12.912], [4.322, 5.958, 11.744], [7.031, 6.637, 13.77], [-0.365, 10.716, 14.465], [3.132, 10.047, 15.896], [6.484, -0.082, 13.432], [2.006, 7.071, 14.192]], "held_atoms": [0, 1, 2, 3, 4, 5, 6, 7, 8, 9, 10, 11, 12, 13, 14, 15, 16, 17, 18, 19, 20, 21, 22, 23, 24, 25, 26, 27, 28, 29, 30, 31, 32, 33, 34, 35, 36, 37, 38, 39, 40, 41, 42, 43, 44, 45, 46, 47, 48], "kicked_atoms": [63, 93, 94, 96], "direction_of_the_kick": [0, 0, 1], "moves_of_over_0.2_Å_by_the_end_of_the_trial_at_10.58_eV": {"Hf 63": [0.54, 0.18, 4.73], "O 66": [-0.16, -0.04, 0.23], "Hf 80": [0.06, 0.17, -0.1], "O 88": [-0.29, -0.41, 4.23], "Br 89": [0.02, -0.36, 0.05], "Br 90": [0.0, -0.21, -0.03], "Br 91": [-0.31, 0.29, 0.69], "Br 93": [0.33, 0.05, 4.43], "Br 94": [1.25, 0.98, 3.97], "Br 95": [-0.05, 0.22, 0.0], "Br 96": [0.0, 0.32, 3.83]}}, "notes_on_the_results": {"doubts": ["At 10.58 eV, HfBr₃O came clear with no moment, though it has an odd number of electrons when neutral. So it's probably an ion there, and the binding that remains, 1.98 eV (19% of the kick), includes the cost of making it neutral. As an ion, it may leave after a weaker kick."]}, "run_times": ["r²SCAN relaxation in VASP (97 atoms): 1,118 s on 16 vCPUs (AMD EPYC).", "single point in VASP (r²SCAN), 8 runs (92 to 97 atoms): 188 to 916 s each on 16 vCPUs (AMD EPYC, Intel Xeon).", "single points of a free atom or molecule in VASP, in several spin states (r²SCAN), 5 runs (4 to 5 atoms): 193 to 467 s each on 16 vCPUs (AMD EPYC, Intel Xeon).", "a leg of a r²SCAN trajectory in VASP, 10 runs (97 atoms): 1,027 to 5,239 s each on 16 vCPUs (AMD EPYC, Intel Xeon).", "single points in VASP (r²SCAN, r²SCAN+rVV10, PBEsol, RPBE), 2 runs (93 to 97 atoms): 410 to 538 s each on 16 vCPUs (AMD EPYC).", "single points of a free atom or molecule in VASP, in several spin states (r²SCAN, r²SCAN+rVV10, PBEsol, RPBE) (4 atoms): 386 s on 16 vCPUs (AMD EPYC).", "r²SCAN single point in VASP, with Bader's charges by critic2 (97 atoms): 179 s on 16 vCPUs (Intel Xeon).", "single points in VASP (r²SCAN, HSE06), 2 runs (93 to 97 atoms): 1,026 to 2,254 s each on 16 vCPUs (AMD EPYC).", "single points of a free atom or molecule in VASP, in several spin states (r²SCAN, HSE06) (4 atoms): 346 s on 16 vCPUs (AMD EPYC)."]}